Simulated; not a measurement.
{"formula": "ZrCo4Au", "space_group": "F-43m", "property": "relaxed structure and formation energy", "method": {"name": "r²SCAN", "program": "our DFT code", "known_error": "On magnetic metals in our tests, it missed measured formation enthalpies by 0.08 eV per atom and volumes by 2% on average. Its competing phases and elements may have used any of our builds. Put on one zero, their energies agreed within 0.13 meV per atom in nine of ten, but about one magnetic run in fifty ended in another state."}, "notes": ["A learned potential took the relaxation's first steps, and DFT finished it. No distortion of lower symmetry was looked for, except any that an order of spins or orbitals brings, so the crystal may be unstable against one.", "The values with spin–orbit coupling rest on a further run, with no atom moved and the spins started along c. All the others leave it out. In our tests on six compounds, our DFT code and VASP differed by 0.01 eV per atom on average in the coupling's effect on the formation energy.", "The hull is built from a list of measured and predicted phases of these elements, in the same method. Most of those were relaxed by a learned potential and then loosely by DFT, which in a few left the potential's cell as it was.", "In our tests the cohesive energies of 22 transition metals missed by 0.4 eV per atom on average, and a compound carries its elements' errors in proportion.", "The states at the Fermi level are averaged over about 0.1 eV.", "The formation energy is relative to ω-Zr (lower in r²SCAN than its usual form), ferromagnetic fcc Co (lower in r²SCAN than its usual form) and fcc Au.", "Our list of phases has no other structure of this formula, so none was compared.", "r²SCAN puts the magnetic metals Cr, Fe and Co too low in energy beside many of their compounds, so one that has been made can seem unstable, most of all where that element is among its competing phases. In our tests, the formation energies of CoSb, Co₂P, Zr₂Co, HfCo₂, FeGe, FeSi and Cr₃Si lay about 0.1 to 0.2 eV per atom above measured ones, but those of Pt's alloys with Cr or Fe (CrPt₃, FePt, FePt₃ and Fe₃Pt) lay about as far below.", "r²SCAN can give a metal moments that are too large, or that the real one lacks, and can choose the wrong order."], "structure": {"cell": {"a": 6.857}, "sites": [["Zr", "4a", 0, 0, 0], ["Co", "16e", 0.6258, 0.6258, 0.6258], ["Au", "4c", 0.25, 0.25, 0.25]], "relaxed_in": "r²SCAN", "before_relaxation": {"source": "a calculated one from the Alexandria database", "space_group": "F-43m", "cell": {"a": 6.876}, "sites": [["Zr", "4a", 0, 0, 0], ["Co", "16e", 0.6246, 0.6246, 0.6246], ["Au", "4c", 0.25, 0.25, 0.25]]}}, "values": {"formation_energy_eV_per_atom": -0.192, "energy_above_hull_meV_per_atom": 46, "cohesive_energy_eV_per_atom": 4.86, "band_gap_eV": 0.0, "states_at_fermi_level_per_eV_per_atom": 1.01, "unenhanced_sommerfeld_coefficient_mJ_per_K2_per_mol_of_atoms": 2.39, "density_g_per_cm3": 10.79, "volume_Å3_per_atom": 13.44, "magnetic_order": "ferromagnetic", "kind_of_order_is_decided_in_this_method": true, "net_moment_μB_per_formula_unit": 6.17, "formation_energy_with_spin_orbit_eV_per_atom": -0.202, "band_gap_with_spin_orbit_eV": 0.0, "states_at_fermi_level_with_spin_orbit_per_eV_per_atom": 0.97, "dimensions_of_bonding": 3, "is_polar": false, "nearest_neighbours_Å": {"Co–Co": 2.41, "Co–Au": 2.84, "Zr–Co": 2.84}, "neighbours": {"Zr": "12 Co at 2.84 Å and 4 Au at 2.97 Å", "Co": "6 Co (3 at 2.41 and 3 at 2.44 Å), 3 Zr at 2.84 Å and 3 Au at 2.84 Å [icosahedron]", "Au": "12 Co at 2.84 Å and 4 Zr at 2.97 Å"}, "lowest_mixture_of_other_formulas": [{"formula": "Zr6Co23", "space_group": "Fm-3m", "share_of_atoms": 0.403, "formation_energy_eV_per_atom": -0.195, "structure_is_from": "the Materials Project"}, {"formula": "Co", "share_of_atoms": 0.347}, {"formula": "ZrAu2", "space_group": "I4/mmm", "share_of_atoms": 0.25, "formation_energy_eV_per_atom": -0.637, "structure_is_from": "the Materials Project"}], "energy_above_that_mixture_meV_per_atom": 46}, "run_times": {"relaxation_and_ground_state": ["The learned potential PET-OMat, first guess at the structure, which DFT may not use (6 atoms): 7 s on 4 vCPUs (AMD EPYC).", "Our DFT code, r²SCAN single point, 2 runs (6 atoms, spin-polarised): 11 s (5×5×5 k-mesh) and 23 s (8×8×8 k-mesh, light settings) on 4 vCPUs (AMD EPYC).", "Our DFT code, r²SCAN relaxation (6 atoms, 8×8×8 k-mesh, spin-polarised, 5 steps): 21 s on 4 vCPUs (AMD EPYC).", "Our DFT code, r²SCAN relaxation, 5 runs (spin-polarised): from 15 s (6 atoms, 8×8×8 k-mesh, 6 steps) to 30 s (12 atoms, 256 k-points, 7 steps) on 16 vCPUs (AMD EPYC), summing to 1.9 min.", "Our DFT code, r²SCAN single point, 9 runs: from 6 s (6 atoms, 8×8×8 k-mesh, light settings) to 39 s (12 atoms, 256 k-points, spin-polarised, light settings) on 4 vCPUs (AMD EPYC), summing to 3.4 min.", "Our DFT code, r²SCAN single point, 3 runs (12 atoms, 500 k-points, spin-polarised): 13 to 20 s each on 16 vCPUs (AMD EPYC), summing to 47 s.", "Our DFT code, r²SCAN single point with band energies (6 atoms, 10×10×10 k-mesh, bands at 108 k-points, spin-polarised): 23 s on 4 vCPUs (AMD EPYC).", "Our DFT code, r²SCAN single point with density of states (6 atoms, 6×6×6 k-mesh, 12×12×12 k-mesh for the density of states, spin-polarised): 19 s on 4 vCPUs (AMD EPYC).", "Our DFT code, r²SCAN+SOC single point with density of states (6 atoms, 6×6×6 k-mesh, 12×12×12 k-mesh for the density of states): 23 s on 16 vCPUs (AMD EPYC).", "Together these used 69 vCPU-minutes."]}}